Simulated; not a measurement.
{"formula": "Cr2Mn4Ga3N3", "space_group": "C2/c", "property": "orbital make-up of the electronic states", "method": {"name": "r²SCAN, with Löwdin's projections of the states", "program": "our DFT code", "known_error": "In our tests on 61 crystals, our DFT code and VASP agreed within 0.05 eV on a centre and 1 point on a share nine times in ten, but another choice of orbitals often changes a share by 10 to 60% of itself, and typically moves a centre by 0.1 eV, or by 0.3 for an early metal's d and 0.7 for a metal's p."}, "notes": ["Our DFT code projects the states on free atoms' orbitals, made orthogonal by Löwdin's method, and our own script averages over energy, so counts and shares are approximate.", "A shell's centre is the mean energy of the middle 80% of its filled states, over all its element's atoms, and its marks are the means around their 10% and 90% points. Its count includes its share of the bonds, so a formally empty shell has one too.", "What a shell has below the lowest energy that is counted, as in the 2s bands of N, O and F, is left out, so its count can be short.", "Energies are from the Fermi level, and states are counted down to −12 eV, or −17 for Ga 4s. A shell may have gaps between its marks, so its centre is a mean and needn't be a level. Weight in a distant band can pull a mark far out, and the centre too.", "Densities of states are of both spins, and are converged to about 5%, except beside narrow peaks and in dips. Those at the Fermi level are averaged over about 0.1 eV, so beside a steep edge they take in its tail.", "The rest of the states lies in shells that aren't named, such as most elements' outer s, or in no orbital, as between the atoms. Most metals' empty p shells aren't projected on, so their neighbours' counts and shares take in part of that weight.", "The remaining notes are on the crystal's structure and ground state.", "r²SCAN can give a metal moments that are too large, or that the real one lacks, and can choose the wrong order.", "r²SCAN's large moments on Mn made several metals' volumes over 5% too large in our tests."], "values": {"filled_shells": {"Cr 3d": {"electrons_per_atom": 4.8, "centre_eV": -2.63, "lower_mark_eV": -6.0, "upper_mark_eV": -0.8}, "Mn 3d": {"electrons_per_atom": 5.5, "centre_eV": -3.18, "lower_mark_eV": -5.9, "upper_mark_eV": -1.0}, "Ga 4s": {"electrons_per_atom": 1.2, "centre_eV": -6.79, "lower_mark_eV": -10.1, "upper_mark_eV": -2.4}, "Ga 4p": {"electrons_per_atom": 2.3, "centre_eV": -3.82, "lower_mark_eV": -8.3, "upper_mark_eV": -1.0}, "N 2p": {"electrons_per_atom": 4.3, "centre_eV": -5.33, "lower_mark_eV": -7.2, "upper_mark_eV": -1.7}}, "states_at_the_fermi_level_per_eV_per_atom": 0.29, "mean_states_per_eV_per_atom_in_ranges_from_the_fermi_level": {"−1.5 to 0 eV": 0.54, "−0.3 to 0 eV": 0.3, "0 to 0.3 eV": 0.22, "0 to 1.5 eV": 0.43}, "shares_at_the_fermi_level_percent": {"Mn 3d": 40, "Cr 3d": 21, "Ga 4p": 16, "N 2p": 12, "Ga 4s": 7, "the rest": 6}, "states_at_the_fermi_level_per_eV_per_atom_of_its_element": {"Cr 3d": 0.36, "Mn 3d": 0.34, "Ga 4s": 0.076, "Ga 4p": 0.18, "N 2p": 0.13}}, "structure": {"cell": {"a": 8.773, "b": 5.099, "c": 13.223, "beta": 102.75}, "sites": [["Cr", "8f", 0.0544, 0.0844, 0.9101], ["Mn", "8f", 0.1132, 0.4192, 0.0894], ["Mn", "8f", 0.2189, 0.4149, 0.4104], ["Ga", "4e", 0, 0.5779, 0.25], ["Ga", "8f", 0.1694, 0.0861, 0.2496], ["N", "4c", 0.25, 0.25, 0], ["N", "8f", 0.0805, 0.2411, 0.5001]], "relaxed_in": "r²SCAN", "starting_structure": "a calculated one from the Open Quantum Materials Database"}, "ground_state": {"method": "r²SCAN", "program": "our DFT code", "energy_above_hull_meV_per_atom": 60, "magnetic_order": "antiferromagnetic"}, "notes_on_the_results": {"notes": ["Within 1.5 eV of the Fermi level the density of states, per eV and atom and averaged over about 0.1 eV, is highest (0.91) at −1.40 eV. It stays above half of that from −1.88 to −0.73 eV, which reaches beyond those 1.5 eV. Within 1.5 eV of the Fermi level it is lowest (0.18) at +0.15 eV."]}, "run_times": {"this_property": ["Our DFT code, r²SCAN single point with density of states (24 atoms, 192 k-points, 1,125-point k-mesh for the density of states, spin-polarised): 19 min on 16 vCPUs (Intel Xeon)."]}}